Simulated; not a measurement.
{"formula": "ErZnTl", "space_group": "P6_3/mmc", "property": "surface energy and work function", "of": {"face": "(2 0 -2 3)", "terminations": ["Tl, with Er at 0.13 Å beneath it as cut", "Zn, with Er at 0.13 Å beneath it as cut"]}, "method": {"name": "r²SCAN on a slab", "program": "our DFT code", "known_error": "In our r²SCAN tests, work functions were 0.2 eV too low on average and up to 0.7 (37 faces of 16 crystals), and five elements' mean surface energies within 21% of measurement; compounds' are untested."}, "notes": ["The surface stress is rough: in our test on one face of a metal, it went from 0.8 to 1.9 N/m with the mesh and the thickness.", "The cut breaks 12.7 Er–Tl (3.22 Å), 12.7 Er–Zn (3.22 Å), 5.8 Zn–Tl (2.66 Å) and 3.5 Er–Er (3.62 Å) bonds per nm², for the two new faces together.", "The slab's two sides differ, so its energy and stress are their means, and any pair of numbers is in the order of the terminations.", "The slab is bare and stoichiometric. A learned potential (PET-OMat) chose its cut and starting positions, from which r²SCAN relaxed it, with its middle held. A reconstruction may have been missed, and no other thickness was tried.", "The values leave out spin–orbit coupling.", "The remaining notes are on the crystal's structure and ground state.", "A real form can lie above another if it is made at high pressure or temperature. DFT can also misrank two forms, as r²SCAN puts rutile above anatase, and hcp Co above bcc.", "Er is calculated as trivalent, with its 4f electrons held in the core, so their moment and levels are left out. Its PAW file is pslibrary's, regenerated with an added f projector that was set by agreement with VASP.", "The ground state's values with spin–orbit coupling are our DFT code's without it, plus the changes that VASP finds in r²SCAN, since our DFT code can't add it with our PAW files that hold 4f electrons in the core."], "caution": "Some of these results are doubtful; see the notes after them.", "values": {"mean_surface_energy_J_per_m2": 1.07, "work_function_eV": [3.94, 3.84], "mean_tensile_surface_stress_averaged_over_directions_N_per_m": 1.0, "outer_atoms_move_out_from_slab_middle_A": [{"Tl": 0.02}, {"Zn": -0.2}]}, "structure": {"cell": {"a": 4.612, "c": 7.232}, "sites": [["Er", "2a", 0, 0, 0], ["Zn", "2c", "1/3", "2/3", 0.25], ["Tl", "2d", "1/3", "2/3", 0.75]], "relaxed_in": "r²SCAN", "starting_structure": "a calculated one from the Materials Project", "slab": {"atoms": 42, "thickness_A": 10.8, "surface_cell": {"a": 4.61, "b": 18.92, "gamma": 83.0}}}, "ground_state": {"method": "r²SCAN", "program": "our DFT code", "energy_above_hull_meV_per_atom": 60, "magnetic_order_without_4f_moments": "none"}, "notes_on_the_results": {"notes": ["Relaxed in a learned potential, the crystal itself gains a little by distorting, which may have lowered this surface energy by up to 0.08 J/m².", "Another cut of this face gives 1.05 J/m², as the mean of its two sides.", "Another cut of this face gives 1.15 J/m².", "The remaining notes are on the crystal's structure and ground state.", "The crystal lies 60 meV per atom above another structure of this formula, one built by analogy with a form of ErZnGa, in space group P6_3mc."]}, "run_times": {"this_property": ["The learned potential PET-OMat, first guess at the structure, which DFT may not use (6 atoms): 11 s on 4 vCPUs (AMD EPYC).", "The learned potential PET-OMat, screening and relaxations of candidate slabs, 4 runs (at most 112 atoms): from 58 s (1 face) to 5.2 min (13 faces) on 16 vCPUs (AMD EPYC), summing to 8.8 min.", "Our DFT code, r²SCAN relaxation in a fixed cell, 7 runs (cell with vacuum): from 87 s (48 atoms, 20 k-points, 5 steps) to 5.6 min (84 atoms, 8 k-points, 12 steps) on 16 vCPUs (AMD EPYC), summing to 20 min.", "Our DFT code, r²SCAN single point, 12 runs: from 26 s (6 atoms, 1,470 k-points) to 3.2 min (60 atoms, 28 k-points, cell with vacuum) on 16 vCPUs (AMD EPYC), summing to 19 min.", "Together these used 13 vCPU-hours.", "These runs were for 7 cuts of its faces together."]}}